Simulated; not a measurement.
{"formula": "V2O3(SeO3)2", "space_group": "P2_1/c", "property": "point defect", "of": {"defect": "Pm on V's site", "site": ["V", "4e", 0.388, 0.1286, 0.6313]}, "method": {"name": "r²SCAN+rVV10 supercell at one k-point, searched from several starting structures in PBEsol, relaxed in VASP, given its energies by single points in our DFT code, corrected for its size, and set against HSE06's band edges, with the 4f electrons of Pm held in the core, as many as Pm³⁺ has", "program": "VASP 6.6.1 for the supercells' structures, with our DFT code for their energies, our DFT code for the band edges and the permittivity, and pydefect 0.10.1 for the correction", "known_error": "This sort of defect wasn't checked systematically, but donors' levels deeper than 0.1 eV were 0.4 eV from measured ones on average, and anion vacancies' 0.6 eV; any level at which the 4f shell of Pm gains or loses an electron is missing, and so is any charge that needs one; formation energies were 0.5 eV off for Schottky and Frenkel pairs, nearly all in halides, and a like calculation of neutral oxygen vacancies was 0.8 eV off. All those tests but the oxygen vacancies' had VASP's energies for the supercells, and not our DFT code's. The cells weren't relaxed again in our DFT code, which would usually change the energies only slightly."}, "notes": ["Charges from +2 to −2 were calculated, in a supercell of 104 atoms whose images lie 9.9 Å apart. There, at one mean-value k-point, away from Γ, VASP relaxed 17 defect structures with PBEsol, and then, with r²SCAN+rVV10, the best at each charge that the defect held. A relaxation stops, often at its first step in the second functional, once it is predicted to gain under 4 meV more in the first or 8 meV in the second, and that gain is counted. One that runs out of steps may have up to 50 meV left. The size correction (after Kumagai and Oba) uses a static permittivity of 5 to 26 by axis. Of two sites it is on the one that is lowest at a charge of −2, by 0.44 eV in PBEsol. Its other charges were started only there, and on another site its levels may differ.", "This Pm has no valence electron left to give once the defect's charge is −2, so at 0 the further holes are on the host's atoms. Only the nearest neighbours are listed, so longer bonds may be left out. In such a compound of V, HSE06's gap may be too wide as well as too narrow, and the levels' depths err with it. The edges' error also passes into the formation energies of charged states, and of those with a shallow or localised carrier.", "The remaining notes are on the crystal's structure and ground state.", "In our tests on thirteen oxides of pentavalent V, the gap in r²SCAN was from 13% narrower than the measured one to 30% wider, and more often wider."], "caution": "Some of these results are doubtful; see the notes after them.", "structure": {"cell": {"a": 7.046, "b": 7.008, "c": 13.91, "beta": 101.2}, "sites": [["V", "4e", 0.0385, 0.1688, 0.4253], ["V", "4e", 0.388, 0.1286, 0.6313], ["Se", "4e", 0.0435, 0.72, 0.3581], ["Se", "4e", 0.4016, 0.6787, 0.6266], ["O", "4e", 0.0643, 0.537, 0.8412], ["O", "4e", 0.0918, 0.6967, 0.4829], ["O", "4e", 0.1708, 0.1707, 0.8932], ["O", "4e", 0.1864, 0.0618, 0.5305], ["O", "4e", 0.2023, 0.7355, 0.1656], ["O", "4e", 0.2025, 0.1924, 0.1654], ["O", "4e", 0.4672, 0.0974, 0.766], ["O", "4e", 0.4717, 0.7281, 0.4073], ["O", "4e", 0.4924, 0.1029, 0.3867]], "relaxed_in": "r²SCAN+rVV10", "starting_structure": "a calculated one from the Materials Project"}, "values": {"host_band_gap_eV": 3.3, "stable_charges": [1, 0, -2], "further_charges_may_be_stable": true, "transition_levels": [{"charges": "+1/0", "above_valence_band_eV": 1.39, "below_conduction_band_eV": 1.91}, {"charges": "0/-2", "above_valence_band_eV": 1.98, "below_conduction_band_eV": 1.32}], "formation_energy_with_fermi_level_at_valence_band_top_eV": {"+1": 2.04, "0": 3.43, "-2": 7.38}, "formation_energy_with_fermi_level_in_mid_gap_eV": 3.43, "growth_for_these_energies": {"favours_the_defect": "most", "chemical_potentials_from_elements_at_0_K_eV": {"Pm": -9.32, "V": -6.08}, "in_equilibrium_with": ["O₂ gas at 1000 K and 1 bar", "solid Pm₂(SeO₃)₃ (structure by analogy)", "solid PmVO₄ (structure by analogy)"]}, "unpaired_electrons_outside_4f_shells": {"+1": 1, "0": 0, "-2": 0}}, "ground_state": {"method": "r²SCAN+rVV10", "program": "our DFT code", "energy_above_hull_meV_per_atom": 0, "magnetic_order": "none"}, "notes_on_the_results": {"notes": ["Aligned by the mean electrostatic potential, HSE06's valence-band top lies 0.55 eV below r²SCAN+rVV10's, and its conduction-band bottom 0.56 eV above r²SCAN+rVV10's, whose gap is 2.20 eV with the supercell's settings. Unless it is said below, a deep level stays put while those edges move, so its depth changes by that edge's shift.", "The formation energies and levels are from single points in our DFT code with r²SCAN+rVV10, at the same k-point, on the structures that VASP relaxed: the perfect cell's and the defect's at charges of +2, +1, 0, −1 and −2, and also as the trapped hole distorts it. The elements' energies are our DFT code's too, as the chemical potentials are. The structures, the spins, the orbitals that decide which states count and the relaxation that follows a capture are VASP's. So are r²SCAN's own gap and band edges above. Our DFT code holds the 4f electrons of Pm in the core too, with an f projector that was set by agreement with VASP.", "The level (0/−2) takes more than one electron at once (negative U), and there the charge −1 lies 0.50 eV higher with its hole self-trapped (and its self-interaction taken out).", "At a charge of −2, it has 5 O at 2.22 to 2.34 Å, where V had 5 O at 1.57 to 1.94 Å, and one O atom has moved 0.8 Å away from the defect's site. At a charge of 0, it has 5 O at 2.21 to 2.40 Å, where V had 5 O at 1.57 to 1.94 Å, and lies 0.5 Å off the site, and one O atom has moved 1.5 Å away from the defect's site. At a charge of +1, with one unpaired electron and 59% of the atoms' spin on two O and one Se, it has 7 O at 2.22 to 2.64 Å, where V had 5 O at 1.57 to 1.94 Å, and lies 0.9 Å off the site, and one O atom has moved 1.9 Å away from the defect's site.", "The following capture's numbers are only for information, and aren't settled, since one of its two states is never stable. At a charge of −1 the defect can capture an electron from the conduction-band bottom, which frees 1.82 eV. The atoms then move, by 4.1 amu^½ Å in mass-weighted distance, and give 1.24 eV to phonons, so the emission peaks at 0.58 eV. Of that relaxation, 0.28 eV is the correction for the cell's size, mostly for the ions' polarisation beyond it. The motion and its forces are only those within the cell. By the forces that set off that motion, the phonons' mean energy is 53 meV, and so the Huang–Rhys factor is 24. That makes the band 0.60 eV wide at half its height in the cold, and 0.69 eV at 300 K. The two states' parabolas cross 0.07 eV up, which is the classical barrier to capture without light. Any error in HSE06's gap passes into these energies. This capture is at the level (−1/−2), 1.48 eV above the valence-band top and 1.82 eV below the conduction-band bottom. That isn't among the levels above, since the state at a charge of −1 misses being stable by 0.50 eV where it comes nearest. In that state the hole traps itself. It is shared by two O, which close from 2.53 to 2.26 Å and hold 44% and 41% of its orbital.", "At a charge of +2 at least one starting structure didn't settle, or rearranged the whole cell, and is left out. The 4f electrons of Pm are held in the core, so any band edge, level or trapping that they would bring is left out.", "These further numbers aren't settled. A state at a charge of +2 isn't counted, since this method can't put a further, loosely held hole on the same footing as the trapped first one. If it is counted, then by r²SCAN+rVV10's own states, at +2, +1, 0, −1 and −2, without the trapped one, (+2/+1) lies 0.17 eV above the valence-band top.", "With the Fermi level at the valence-band top, the formation energy is 5.90 eV at a charge of −1. By these runs that charge is never stable.", "O₂ is taken as no richer than at 1000 K and 1 bar, and all else is at 0 K. The supercell's shape and volume were held, and the strain around this Pm reaches its images, so the formation energies may be too high or too low.", "The remaining notes are on the crystal's structure and ground state.", "Learned potentials relaxed some other structures of this formula and put them higher, and DFT didn't calculate them, so one may still be lower."]}, "run_times": {"this_property": ["Our DFT code, r²SCAN single point, 2 runs (52 atoms): 10 s (18 k-points) and 24 s (72 k-points) on 16 vCPUs (AMD EPYC).", "Our DFT code, r²SCAN single point with band energies, 3 runs (52 atoms): from 13 s (18 k-points, bands at 5 k-points) to 37 s (18 k-points, bands at 66 k-points) on 16 vCPUs (AMD EPYC), summing to 64 s.", "Our DFT code, HSE06 single point (52 atoms, 18 k-points): 4.8 min on 32 vCPUs (AMD EPYC).", "Our DFT code, r²SCAN DFPT Γ-point phonons, permittivity and Born charges with their ground state (52 atoms, 24 k-points, further k-points of its own for the field's response): 5.8 min on 16 vCPUs (AMD EPYC).", "pydefect, finite-size charge corrections, 26 runs: 2 to 12 s each on 4 vCPUs (AMD EPYC), summing to 1.8 min.", "Our DFT code, r²SCAN+rVV10 single point, 6 runs (104 atoms, 1 k-point): from 14 s (charged cell) to 27 s (spin-polarised, charged cell) on 16 vCPUs (Intel Xeon), summing to 1.8 min.", "Our DFT code, r²SCAN+rVV10 single point (104 atoms, 1 k-point): 43 s on 4 vCPUs (Intel Xeon).", "Our DFT code, r²SCAN+rVV10 single point with band energies, 2 runs (52 atoms, 32 k-points): 68 s (bands at 4 k-points) and 2.6 min (bands at 12 k-points) on 4 vCPUs (Intel Xeon).", "Its runs, timed or not, include those on the perfect crystal, and any on an element, but not those behind its hull of competing phases."]}}